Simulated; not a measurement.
{"step": "Rh(Cp)* → Rh* + (Cp)*", "covered_by": "CO*, 8 in the cell, or 7.9 a nm²", "abbreviations": {"Cp": "cyclopentadienyl, C5H5"}, "face": "Rh(111)", "about": "Part of a network of reactions for the thermal atomic layer deposition of Rh on itself. The slab was cut from the crystal at rev-vdW-DF2's lattice (a = 3.811 Å), and is 6.6 Å thick, with its lowest 50% of atoms held. In rev-vdW-DF2's tests of this slab with Cl, CO and an adatom, a finer k-mesh than the energies' moved an energy of adsorption by up to 0.01 eV (0.6%), a wider cell (where the site was the same) by 0.04 eV (2.1%), and more held layers by 0.06 eV (3.0%), where the percentages are of those energies' mean size. The clean slab has no moment in rev-vdW-DF2, but r²SCAN+rVV10 has a magnetic state that is 3 meV an atom lower, which isn't used.", "method": "Plane-wave PAW DFT in our DFT code. rev-vdW-DF2 made the structures and vibrations, from starts that learned potentials proposed, and r²SCAN+rVV10, optB88-vdW and RPBE are single points on those structures. optB88-vdW is close kin to rev-vdW-DF2, so their agreement shows little. RPBE has no dispersion, so it binds large fragments too weakly, to the slab and to each other. A star marks what is adsorbed. Energies are electronic, with no zero-point energy unless they say so. PET-MAD ran with D3 dispersion. The slab is Rh64, with its lowest 32 atoms held, in a cell of 1.01 nm² by 25 Å, with a dipole correction. Its k-mesh is 2×2 shifted for structures and 3×3 shifted for energies, which are extrapolated from a Gaussian smearing of 0.2 eV. Each energy had a search for lower electronic states. rev-vdW-DF2's also tested for a magnet, and the other methods have spin only where it found one. In a bond or a structure the slab's atoms are marked (s) and the layer's (l), and z is from the slab's highest atom under the layer alone. Atoms count as bonded within 1.22 times the sum of their covalent radii plus 0.1 Å, and hollows of different stacking aren't told apart. Wavenumbers are with the slab held still, so by the reduced mass the stretch of a bond to one of its atoms is too low, by up to about half where that atom is much the lighter. The layer is held still too, so the stretch of a heavy atom's bond to one of its light atoms can be several times too low. The layer's copies are spectators, and whatever the equation names is added to them. Every structure has that same count, which stay whole on the slab but are arranged anew, and its energy is taken against the layer alone, as its own search arranged it, which needn't be the lowest way. What is added can squeeze the spectators into the rest of a small cell, which can cost more than on a wide face at this coverage. Only a metal atom that is added, bare or in a complex, may bond to spectators, and not if one of its ligands is their like. Any other bond to one counts as another species, and so as another step. Whether such a layer would form, or last at a process's temperature, isn't tested here. Each reactant and product is at its lowest found, in a cell of its own with the whole layer.", "the_layer_alone_in_rev-vdW-DF2": {"copies_by_their_bonds": {"C to 3 Rh": 8}}, "search": "The learned potential PET-MAD began 32 scans, tried tops in 96 further arrangements of the spectators, and refined the lowest. DFT tried 1 of its lowest paths, and a lower one may exist. Moves between sites, of the spectators too, are taken to be faster than the step.", "known_errors": ["Against 15 barriers of small molecules on Ru, Rh, Ir and NiAl, derived from measurements (three are those of functionals that match molecular beams, one of them RPBE), the mean absolute error was 0.41 eV (46% of the mean size) in rev-vdW-DF2, 0.50 (55%) in r²SCAN+rVV10, 0.35 (39%) in optB88-vdW and 0.16 (18%) in RPBE. On average rev-vdW-DF2 put the 7 from the gas 0.56 eV (77%) too low, the 5 splittings on the surface 0.29 eV (31%) too low and the 3 recombinations 0.28 eV (22%) too high. In rev-vdW-DF2, 29 differences between them of over 0.2 eV (0.87 on average) were 58% off, and 86% had the right sign. So rev-vdW-DF2 missed our pass mark (0.2 eV and 25%, with differences under 50% off and 85% right in sign). RPBE met it. Trends between faces are barely tested. No measured case had a halogen, a precursor or a large ligand, or was on Mo or a silicide.", "In all 26 whole reactions that were checked against tabulated enthalpies (of metal halides, carbonyls and RuO₄), all four methods put the way from the gaseous precursor to the film too far uphill, by a mean 1.6 to 1.9 eV a molecule (47% to 57% of the mean size). Their spread doesn't show this error, and how it's shared among the steps is unknown.", "That check is of clean faces. Among spectators only two values were checked, water's binding among O on Ru and CO's barrier to burning among O on Rh (with 0.44 of a layer, against the measured 0.5), and the mean absolute error was 0.18 eV (20% of the mean size) in rev-vdW-DF2, 0.33 (37%) in r²SCAN+rVV10, 0.18 (21%) in optB88-vdW and 0.27 (30%) in RPBE. These are too few for a pass.", "A lower arrangement may exist. A fragment that is no step's reactant has seldom had such a start.", "Of 161 random states and tops on covered faces, a search twice as long from another seed found one lower by over 0.1 eV for 29 (18%), by 1.12 eV at most, and only a higher one for 25. It found one for 1 of the 2 that had none.", "In 14 random cases with no spin in the narrower cells, VASP's r²SCAN+rVV10 gave the saddles' heights over their two ends within 0.008 eV of this program's on average (1.0% of their mean size), and 0.04 eV at worst."], "outcome": "The top is a saddle that was converged on DFT's forces, with a negative curvature along its mode. DFT relaxations from its two sides gave the structures before and after it. Those could stop at 0.05 eV/Å, so either may be a shelf and no true minimum. It's the highest point of a path of several stages, not all of which DFT followed.", "top_above_the_reactants_eV": {"covered": {"rev-vdW-DF2": 1.67, "r²SCAN+rVV10": 1.37, "optB88-vdW": 1.88, "RPBE": 2.85, "range": "1.48 eV, 76% of their mean size (0.51 eV without RPBE)"}, "clean": {"rev-vdW-DF2": 0.71, "r²SCAN+rVV10": 0.66, "optB88-vdW": 0.76, "RPBE": 1.3}}, "top_above_the_products_eV": {"covered": {"rev-vdW-DF2": 1.01, "r²SCAN+rVV10": 1.06, "optB88-vdW": 1.13, "RPBE": 1.17, "range": "0.16 eV, 15% of their mean size (0.12 eV without RPBE)"}, "clean": {"rev-vdW-DF2": 0.64, "r²SCAN+rVV10": 0.65, "optB88-vdW": 0.63, "RPBE": 0.61}}, "reaction_energy_eV": {"covered": {"rev-vdW-DF2": 0.66, "r²SCAN+rVV10": 0.31, "optB88-vdW": 0.75, "RPBE": 1.68, "range": "1.37 eV, 161% of their mean size (0.44 eV without RPBE)", "signs": "agree"}, "clean": {"rev-vdW-DF2": 0.07, "r²SCAN+rVV10": 0.01, "optB88-vdW": 0.13, "RPBE": 0.69}}, "rates": {"about": "By transition-state theory, at kT/h over the highest in free energy of the top and the two sides, with no tunnelling, diffusion or count of equivalent paths. Where two fragments meet, a constant is per site, and is to be multiplied by both coverages. The adsorbate's atoms vibrate harmonically on a rigid slab, with imaginary modes and those under 50 cm⁻¹ raised to that, which understates the entropy of what is loosely bound. They leave out the layer's own vibrations and the entropy of its arrangements.", "°C": [200, 300, 400], "forward": {"rev-vdW-DF2_zero_point_change_to_the_top_eV": -0.06, "rev-vdW-DF2_prefactor_over_the_top_at_300_°C_per_s": "1.7e+11", "log10_rate_constant_per_s": {"rev-vdW-DF2": [-5.9, -2.9, -0.8], "r²SCAN+rVV10": [-2.7, -0.3, 1.4], "optB88-vdW": [-8.1, -4.7, -2.4], "RPBE": [-18.4, -13.2, -9.6], "range": [15.7, 12.9, 11.0], "range_without_RPBE": [5.4, 4.4, 3.8]}}, "backward": {"rev-vdW-DF2_zero_point_change_to_the_top_eV": -0.06, "rev-vdW-DF2_prefactor_over_the_top_at_300_°C_per_s": "3.1e+12", "log10_rate_constant_per_s": {"rev-vdW-DF2": [2.3, 4.1, 5.4], "r²SCAN+rVV10": [1.7, 3.6, 5.0], "optB88-vdW": [1.1, 3.1, 4.5], "RPBE": [0.6, 2.7, 4.2], "range": [1.7, 1.4, 1.2], "range_without_RPBE": [1.2, 1.0, 0.9]}}}, "in_rev-vdW-DF2": {"apart": {"Rh(Cp)*": "Rh to 3 Rh", "Rh*": "Rh to 3 Rh; Rh to a spectator's O (×2)", "(Cp)*": "C to 1 Rh (×5)"}, "along_the_path": {"before": {"eV_against_the_top_on_the_structures_mesh": -0.47, "parting_Rh1–C4_Å": 2.03, "bonded": "Rh to 2 Rh; C to 1 Rh (×4); Rh to a spectator's O (×2); Rh to a spectator's C"}, "top": {"eV_against_the_top_on_the_structures_mesh": 0.0, "parting_Rh1–C4_Å": 2.66, "bonded": "Rh to 2 Rh; C to 1 Rh (×5); Rh to a spectator's O (×3); Rh to a spectator's C"}, "after": {"eV_against_the_top_on_the_structures_mesh": -0.19, "parting_Rh1–C4_Å": 3.38, "bonded": "Rh to 2 Rh; C to 1 Rh (×5); Rh to a spectator's O (×3); Rh to a spectator's C"}}, "at_the_top": {"bonds_to_the_slab_Å": {"Rh1–Rh(s)": [2.7, 3.12], "C2–Rh(s)": [2.19], "C4–Rh(s)": [2.23], "C6–Rh(s)": [2.14], "C8–Rh(s)": [2.54], "C10–Rh(s)": [2.17]}, "own_bonds_Å": {"C2–C4": 1.43, "Rh1–H5": 1.87, "C4–C6": 1.48, "C6–C8": 1.45, "C2–C10": 1.47, "C8–C10": 1.44}, "bader_charge_e": 0.8, "bader_charges_e": {"Rh1": 0.74, "C2": -0.08, "C4": -0.12, "C6": -0.08, "C8": -0.08, "C10": -0.08}, "work_function_eV": {"the_layer_alone": 7.17, "with_it": 5.89}, "wavenumbers_cm-1": "36i 110 142 153 193 218 273 290 354 557 572 725 755 820 822 866 907 943 960 981 1005 1047 1110 1204 1263 1303 1325 1366 2519 3094 3094 3160 3161", "to_the_nearest_spectators_Å": ["Rh1–O(l) 2.06", "Rh1–O(l) 2.08", "Rh1–O(l) 2.17", "Rh1–C(l) 2.47", "H3–O(l) 1.99"], "structure_Å": "Rh1 0.00 0.00 2.40; C2 -3.31 -1.31 2.14; H3 -2.88 -2.19 2.60; C4 -2.65 -0.04 2.14; H5 -1.80 0.12 2.88; C6 -3.67 1.03 2.06; H7 -3.52 2.00 2.54; C8 -4.95 0.35 2.11; H9 -5.85 0.82 2.50; C10 -4.76 -1.07 2.09; H11 -5.47 -1.76 2.56; Rh(s) 0.03 -0.97 -0.11; Rh(s) -1.28 1.36 -0.09; Rh(s) -2.63 -0.94 0.09; Rh(s) -3.95 1.33 -0.03; Rh(s) -5.26 -0.99 -0.02; O(l) -0.01 2.06 2.49; O(l) -0.09 -2.08 2.50; O(l) 2.14 0.34 2.51; C(l) 0.04 2.19 1.25; O(l) -2.76 -4.17 2.58"}}, "notes": ["On the clean face, the reactants are still whole on both sides of the saddle, so it only changes how they're bound."], "run_times": ["a search for a fragment's layers with the learned potential PET-MAD (104 atoms): 1,546 s on 16 vCPUs (AMD EPYC).", "anneals by molecular dynamics, and relaxations with a learned potential, and not DFT (80 atoms): 103 s on one shared H100.", "relaxations with a learned potential, and not DFT (80 atoms): 1 s on one shared H100.", "rev-vdW-DF2 relaxation of a slab in our DFT code, 4 runs (80 atoms): 43 to 122 s each on 16 vCPUs (AMD EPYC).", "rev-vdW-DF2 single point on a slab in our DFT code, with a search for lower electronic states, 3 runs (80 to 91 atoms): 28 to 910 s each on 16 vCPUs (AMD EPYC, Intel Xeon).", "a search for a fragment's poses with the learned potential PET-MAD (75 atoms): 527 s on 16 vCPUs (AMD EPYC).", "a search for a step's saddles with the learned potential PET-MAD, 2 runs (75 to 91 atoms): 3,622 to 4,048 s each on 16 vCPUs (AMD EPYC, Intel Xeon).", "a search for a fragment's poses among spectators with the learned potential PET-MAD (91 atoms): 378 s on 16 vCPUs (Intel Xeon).", "rev-vdW-DF2 search for a saddle and its ends in our DFT code, with the learned potential PET-MAD choosing the steps (91 atoms): 2,842 s on 16 vCPUs (Intel Xeon).", "r²SCAN+rVV10 single point on a slab in our DFT code, with a search for lower electronic states, 2 runs (80 to 91 atoms): 123 to 211 s each on 16 vCPUs (AMD EPYC, Intel Xeon).", "optB88-vdW single point on a slab in our DFT code, with a search for lower electronic states, 2 runs (80 to 91 atoms): 46 to 47 s each on 16 vCPUs (AMD EPYC).", "RPBE single point on a slab in our DFT code, with a search for lower electronic states, 2 runs (80 to 91 atoms): 36 to 86 s each on 16 vCPUs (AMD EPYC).", "rev-vdW-DF2 force constants of an adsorbate by finite differences in our DFT code, 2 runs (91 atoms): 1,180 to 2,431 s each on 16 vCPUs (Intel Xeon)."]}